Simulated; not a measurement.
{"series": "Loss of X from TaX3 as a radical, in the gas", "what_changes": "the ligand X", "about": "These values are gathered from the members' own records, and the series may have further members that aren't given here. A pair of members is compared in the methods that have both. The methods disagree on it if two put it in opposite orders, each by more than any stated margin, and it's otherwise too close to tell if one is within that margin. Signs are counted likewise. A percentage is null where the mean size is within the margin. Agreement between methods doesn't show that they're right.", "quantities": [{"quantity": "the reaction's enthalpy at 298 K, in kJ/mol", "methods_and_checks": ["Single points, in Gaussian bases, on PBE0-D3(BJ) structures, with shared vibrational and spin–orbit terms. CCSD(T) is in a triple-zeta basis, with MP2's correction to quadruple zeta. A member may never have been made. The check that follows covers only the members that are marked as within it. On 30 measured transition metals' bond enthalpies (nearly all to F, Cl or methyl, and none of them to Zr or Hf), ωB97M-V is off by a mean of 18 kJ/mol (4.8%), and passes the marks that were set beforehand."], "members": [{"member": "TaH3 (X = H)", "note": "TaH3 has a degenerate ground state, whose spin–orbit lowering (about 10 kJ/mol to first order) is treated only roughly, and may be missed in part or wholly. Every method shares that error. The DFT code warned of TaH2 in CCSD(T) (reference not lowest), so that method's value is less sure.", "ωB97M-V": 313.1, "PBE0-D3(BJ)": 299.0, "r²SCAN-D4": 304.5, "ωB97M(2)": 312.7, "CCSD(T)": 313.1}, {"member": "TaMe3 (X = Me)", "note": "It's within the check. In ωB97M-V, TaMe3 is a mixture of spins (⟨S²⟩ is 0.35, against 0.00 for a pure singlet), and its energy isn't corrected for that. The methods disagree on the spin of TaMe3: the triplet is lower in PBE0-D3(BJ). Every value is for the singlet. The methods disagree on the spin of TaMe2: the quartet is lower in PBE0-D3(BJ). Every value is for the doublet.", "ωB97M-V": 308.8, "PBE0-D3(BJ)": 309.3, "r²SCAN-D4": 298.0, "ωB97M(2)": 313.6, "CCSD(T)": 306.2}, {"member": "TaEt3 (X = Et)", "note": "It's within the check. The methods disagree on the spin of TaEt3: the triplet is lower in PBE0-D3(BJ) and r²SCAN-D4. Every value is for the singlet.", "ωB97M-V": 265.4, "PBE0-D3(BJ)": 271.9, "r²SCAN-D4": 258.4, "ωB97M(2)": 279.2, "CCSD(T)": 273.6}, {"member": "TaF3 (X = F)", "note": "It's within the check. ωB97M-V is 6% from this reaction's measured enthalpy, which is 602 kJ/mol by the data of Hildenbrand, Thermochemistry of Gaseous Compounds of Metals, SRI report AD-A065763. Either may be at fault. In ωB97M-V the broken-symmetry doublet (a mixture of spins, with ⟨S²⟩ = 1.10 in ωB97M-V) of TaF2 is only 0 kJ/mol higher, which is too little to be sure of its spin.", "ωB97M-V": 636.5, "PBE0-D3(BJ)": 601.9, "r²SCAN-D4": 618.6, "ωB97M(2)": 628.1, "CCSD(T)": 635.4}, {"member": "TaCl3 (X = Cl)", "note": "It's within the check. In ωB97M-V, TaCl3 is a mixture of spins (⟨S²⟩ is 0.44, against 0.00 for a pure singlet), and its energy isn't corrected for that. The methods disagree on the spin of TaCl3: the triplet is lower in PBE0-D3(BJ). Every value is for the singlet. In ωB97M-V the broken-symmetry doublet (a mixture of spins, with ⟨S²⟩ = 1.12 in ωB97M-V) of TaCl2 is only 1 kJ/mol higher, which is too little to be sure of its spin.", "ωB97M-V": 473.0, "PBE0-D3(BJ)": 454.4, "r²SCAN-D4": 469.9, "ωB97M(2)": 462.6, "CCSD(T)": 462.2}, {"member": "TaI3 (X = I)", "note": "It's within the check. In ωB97M-V the broken-symmetry doublet (a mixture of spins, with ⟨S²⟩ = 1.20 in ωB97M-V) of TaI2 is only 8 kJ/mol higher, which is too little to be sure of its spin.", "ωB97M-V": 308.4, "PBE0-D3(BJ)": 317.9, "r²SCAN-D4": 321.3, "ωB97M(2)": 321.1, "CCSD(T)": 317.7}, {"member": "Ta(NMe2)3 (X = NMe2, dimethylamido)", "ωB97M-V": 354.6, "PBE0-D3(BJ)": 349.7, "r²SCAN-D4": 340.5, "ωB97M(2)": 370.6, "CCSD(T)": 367.8}, {"member": "Ta(OH)3 (X = OH, hydroxo)", "note": "In ωB97M-V, Ta(OH)2 is a mixture of spins (⟨S²⟩ is 0.87, against 0.75 for a pure doublet), and its energy isn't corrected for that. The methods disagree on the spin of Ta(OH)2: the quartet is lower in PBE0-D3(BJ) and r²SCAN-D4. Every value is for the doublet.", "ωB97M-V": 509.1, "PBE0-D3(BJ)": 505.3, "r²SCAN-D4": 502.2, "ωB97M(2)": 520.1, "CCSD(T)": 517.5}], "agreement": {"margin": 4.0, "all methods": {"on_each_member's_sign": {"agree": 8, "disagree": 0}, "on_each_pair's_order": {"agree": 25, "disagree": 2, "too_close_to_tell": 1}}, "PBE0-D3(BJ) against ωB97M-V": {"on_each_member's_sign": {"agree": 8, "disagree": 0}, "on_each_pair's_order": {"agree": 25, "disagree": 2, "too_close_to_tell": 1}, "mean_difference": -7.44, "mean_absolute_difference_as_percent_of_the_mean_size": 2.9, "mean_absolute_difference_in_changes_between_members_as_percent_of_their_mean_size": 11.6}, "r²SCAN-D4 against ωB97M-V": {"on_each_member's_sign": {"agree": 8, "disagree": 0}, "on_each_pair's_order": {"agree": 26, "disagree": 1, "too_close_to_tell": 1}, "mean_difference": -6.94, "mean_absolute_difference_as_percent_of_the_mean_size": 2.6, "mean_absolute_difference_in_changes_between_members_as_percent_of_their_mean_size": 6.9}, "ωB97M(2) against ωB97M-V": {"on_each_member's_sign": {"agree": 8, "disagree": 0}, "on_each_pair's_order": {"agree": 25, "disagree": 1, "too_close_to_tell": 2}, "mean_difference": 4.89, "mean_absolute_difference_as_percent_of_the_mean_size": 2.4, "mean_absolute_difference_in_changes_between_members_as_percent_of_their_mean_size": 8.3}, "CCSD(T) against ωB97M-V": {"on_each_member's_sign": {"agree": 8, "disagree": 0}, "on_each_pair's_order": {"agree": 26, "disagree": 1, "too_close_to_tell": 1}, "mean_difference": 3.07, "mean_absolute_difference_as_percent_of_the_mean_size": 1.7, "mean_absolute_difference_in_changes_between_members_as_percent_of_their_mean_size": 6.4}}}, {"quantity": "the length of the bond that breaks, in Å", "methods_and_checks": ["Relaxed in PBE0-D3(BJ), in the DFT code. On 33 measured gas-phase bond lengths, PBE0-D3(BJ) is off by a mean of 0.009 Å (0.5%), and passes the marks that were set beforehand."], "members": [{"member": "TaH3 (X = H)", "PBE0-D3(BJ)": 1.788}, {"member": "TaMe3 (X = Me)", "PBE0-D3(BJ)": 2.116}, {"member": "TaEt3 (X = Et)", "PBE0-D3(BJ)": 2.05}, {"member": "TaF3 (X = F)", "PBE0-D3(BJ)": 1.828}, {"member": "TaCl3 (X = Cl)", "PBE0-D3(BJ)": 2.247}, {"member": "TaI3 (X = I)", "PBE0-D3(BJ)": 2.622}, {"member": "Ta(NMe2)3 (X = NMe2, dimethylamido)", "PBE0-D3(BJ)": 1.946}, {"member": "Ta(OH)3 (X = OH, hydroxo)", "PBE0-D3(BJ)": 1.855}]}]}